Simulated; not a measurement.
{"formula": "GdAl2", "space_group": "Fd-3m", "property": "relaxed structure and ground state", "method": {"name": "PBE0", "program": "dft", "in_general": "The crystal is relaxed with density functional theory in a plane-wave PAW code, using PBE0, a hybrid functional with a quarter of exact exchange, with spin. DFT starts from a learned potential's guess (PET-MAD or PET-OMat) where that lies near the starting structure, and from the starting structure too where the guess goes far. A few collinear magnetic orders are tried wherever a moment survives, and the relaxation keeps the starting symmetry unless such an order lowers it. All this is at 0 K, for perfectly ordered crystals, without zero-point energy, spin–orbit coupling, a Hubbard U or long-range dispersion forces. Here r²SCAN relaxes each crystal first and searches its magnetic orders. PBE0 then relaxes it again on a coarser k-mesh, and its energy is corrected to the usual mesh by the change that r²SCAN shows between the two. In HSE06, where we tested it, that leaves an error of about 2 meV per atom in an insulator, and up to 20 in a metal. Where both functionals give a crystal no moments and a gap of over 0.15 eV, and r²SCAN shows that the coarser mesh displaces its structure, that is corrected in the same way."}, "notes": ["PBE0 began from r²SCAN's result, and ran on a coarser k-mesh. Its energy is corrected to the usual mesh by the change that r²SCAN shows between the two, which in a metal leaves it uncertain by 5 to 20 meV per atom."], "structure": {"origin_choice": 2, "cell": {"a": 7.898}, "sites": [["Gd", "8a", 0.125, 0.125, 0.125], ["Al", "16d", 0.5, 0.5, 0.5]], "relaxed_in": "PBE0", "starting_structure": "a calculated one from the Materials Project", "before_relaxation": {"space_group": "Fd-3m", "origin_choice": 2, "cell": {"a": 7.884}, "sites": [["Gd", "8a", 0.125, 0.125, 0.125], ["Al", "16d", 0.5, 0.5, 0.5]]}}, "values": {"volume_Å3_per_atom": 20.53, "density_g_per_cm3": 5.69, "formation_energy_eV_per_atom": -0.58, "band_gap_eV": 0.0, "magnetic_order": "ferromagnetic", "net_spin_moment_μB_per_formula_unit": 7.39, "largest_atomic_spin_moment_μB": 7.26}, "notes_on_the_results": {"notes": ["Relaxed GdAl₂: space group Fd-3m, 6 atoms in the primitive cell, 20.53 Å³ per atom, 5.69 g/cm³", "Neighbours: Gd has 12 Al at 3.27 Å and 4 Gd at 3.42 Å. Al has 6 Al at 2.79 Å and 6 Gd at 3.27 Å [icosahedron].", "Formation energy: −0.580 eV per atom, from ferromagnetic hcp Gd (space group P6_3/mmc) and fcc Al (space group Fm-3m).", "Magnetism: ferromagnetic, with a net moment of 7.39 μB per formula unit (μ₀M = 1.399 T). The moments within atomic spheres, whose radii are about 0.4 of each atom's shortest bond and so grow with it, are Gd 7.26, Al −0.03 μB. r²SCAN searched the magnetic orders from six collinear starts, and its best with opposed spins was then relaxed in PBE0 too. In PBE0 that lies 0.7 meV per Gd above parallel spins, give or take 60 on these k-meshes, which is too little to rank them. In r²SCAN itself, the best order with opposed spins lies 21 meV per Gd above parallel spins.", "r²SCAN had relaxed the crystal to 20.46 Å³ per atom.", "Band gap (PBE0): none, so it is a metal."]}, "run_times": {"this_calculation": ["r²SCAN single point, 10 runs (spin-polarised): from 7 s (12 atoms, 64 k-points) to 21 s (6 atoms, 1,024 k-points) on 4 vCPUs (AMD EPYC), summing to 2.0 min.", "r²SCAN single point, 7 runs (spin-polarised): from 4 s (12 atoms, 256 k-points, light settings) to 34 s (24 atoms, 256 k-points) on 16 vCPUs, summing to 78 s.", "r²SCAN relaxation (6 atoms, 7×7×7 k-mesh, spin-polarised, 4 steps): 17 s on 4 vCPUs (AMD EPYC).", "r²SCAN relaxation, 2 runs (spin-polarised): 8 s (12 atoms, 196 k-points, 5 steps) and 18 s (24 atoms, 90 k-points, 4 steps) on 16 vCPUs (AMD EPYC).", "PBE0 single point, 4 runs (spin-polarised): from 40 s (6 atoms, 128 k-points) to 3.1 min (12 atoms, 64 k-points) on 16 vCPUs, summing to 7.3 min.", "PBEsol+U single point, 4 runs (spin-polarised): from 7 s (6 atoms, 3×3×3 k-mesh) to 9 s (12 atoms, 16 k-points) on 4 vCPUs (AMD EPYC), summing to 32 s.", "PBEsol+U search for the lowest filling of the orbitals, 2 runs (spin-polarised, light settings): 5 s (6 atoms, 3×3×3 k-mesh) and 23 s (12 atoms, 16 k-points) on 4 vCPUs (AMD EPYC).", "PBE0 relaxation, 2 runs (spin-polarised, 4 steps): 61 s (6 atoms, 128 k-points) and 6.1 min (12 atoms, 64 k-points) on 16 vCPUs (AMD EPYC).", "Together these used 4.5 vCPU-hours."]}}